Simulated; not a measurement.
{"formula": "SrLaAuS3", "space_group": "Cmcm", "property": "orbital make-up of the electronic states", "method": {"name": "r²SCAN, with Löwdin's projections of the states", "program": "our DFT code", "known_error": "In our tests on 61 crystals, our DFT code and VASP agreed within 0.05 eV on a centre and 1 point on a share nine times in ten, but another choice of orbitals often changes a share by 10 to 60% of itself, and typically moves a centre by 0.1 eV, or by 0.3 for an early metal's d and 0.7 for a metal's p."}, "notes": ["Our DFT code projects the states on free atoms' orbitals, made orthogonal by Löwdin's method, and our own script averages over energy, so counts and shares are approximate.", "A shell's centre is the mean energy of the middle 80% of its filled states, over all its element's atoms, and its marks are the means around their 10% and 90% points. Its count includes its share of the bonds, so a formally empty shell has one too.", "Energies are from the valence-band top, and states are counted down to −12 eV, or −17 for La 5d and S 3p. A shell may have gaps between its marks, so its centre is a mean and needn't be a level. Weight in a distant band can pull a mark far out, and the centre too.", "The shares of the highest filled and the lowest empty state are means over any states that are degenerate with them. Those within 0.3 eV can differ, since a flatter band nearby can outweigh that state.", "The rest of the states lies in shells that aren't named, such as most elements' outer s, or in no orbital, as between the atoms. At the lowest empty state it is so large that the named shells are a poor description. Most metals' empty p shells aren't projected on, so their neighbours' counts and shares take in part of that weight.", "The empty d shell of Sr is projected on for the shares, and not for the counts.", "The d shells of Sr and La are wide enough to take in part of the neighbours' states, so their weight in the filled states can be too high.", "The f shell of La is empty in the free atom, so its count is mixed in from other states, and its weight in the filled states depends much on the projection.", "These states are calculated without spin–orbit coupling, which would split Au 5d.", "The remaining notes are on the crystal's structure and ground state.", "The gap in r²SCAN is typically 20 to 30% too narrow, by our tests."], "structure": {"cell": {"a": 4.126, "b": 13.342, "c": 10.78}, "sites": [["Sr", "4c", 0, 0.2474, 0.25], ["La", "4a", 0, 0, 0], ["Au", "4c", 0, 0.5282, 0.25], ["S", "4c", 0, 0.9107, 0.25], ["S", "8f", 0, 0.3559, 0.569]], "relaxed_in": "r²SCAN", "starting_structure": "a calculated one from the Open Quantum Materials Database"}, "values": {"filled_shells": {"La 5d": {"electrons_per_atom": 1.9, "centre_eV": null, "lower_mark_eV": null, "upper_mark_eV": -0.9}, "La 4f": {"electrons_per_atom": 0.2, "centre_eV": -1.37, "lower_mark_eV": -4.3, "upper_mark_eV": -0.3}, "Au 5d": {"electrons_per_atom": 9.6, "centre_eV": -3.58, "lower_mark_eV": -4.7, "upper_mark_eV": -0.9}, "S 3p": {"electrons_per_atom": 4.9, "centre_eV": -2.31, "lower_mark_eV": -4.6, "upper_mark_eV": -0.6}}, "shares_within_0.3_eV_of_the_valence_band_top_percent": {"S 3p": 64, "Au 5d": 24, "La 4f": 4, "La 5d": 3, "Sr 4d": 2, "the rest": 3}, "shares_within_0.3_eV_of_the_conduction_band_bottom_percent": {"La 5d": 43, "Sr 4d": 13, "S 3p": 12, "Au 5d": 3, "La 4f": 2, "the rest": 26}, "shares_of_the_highest_filled_state_percent": {"S 3p": 69, "Au 5d": 23, "La 4f": 4, "Sr 4d": 2, "the rest": 1}, "shares_of_the_lowest_empty_state_percent": {"S 3p": 20, "La 5d": 7, "Sr 4d": 1, "the rest": 73}}, "ground_state": {"method": "r²SCAN", "program": "our DFT code", "energy_above_hull_meV_per_atom": 77, "magnetic_order": "none"}, "notes_on_the_results": {"notes": ["Part of La 5d lies far down, among the s bands, which pull its lower mark down to −11.3 eV, and can pull its centre too, which comes out at −3.40 eV, so neither is given as a value."]}, "run_times": {"this_property": ["Our DFT code, r²SCAN single point with density of states, 2 runs (12 atoms, 147 k-points, 1,176-point k-mesh for the density of states): 37 s each on 16 vCPUs (AMD EPYC).", "Of these, the runs added for the analysis of the shells (methods run: r²SCAN) used 9.9 vCPU-minutes.", "Of these, the runs added for the analysis of the band edges (methods run: r²SCAN) used 9.9 vCPU-minutes.", "A calculation may also rest on runs that weren't added for it."]}}